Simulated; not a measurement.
{"formula": "Lu2Te3", "space_group": "Fddd", "property": "band gap under pressure", "method": {"name": "r²SCAN+rVV10, from cells of slightly less and more volume with the shape and atoms relaxed, at 0 K", "program": "dft", "known_error": "In our tests of r²SCAN on nine mostly stiff crystals without moments, the gap's dE/d ln V was on average 1.0 eV from the measured one and its dE/dP 7 meV per GPa, though a soft crystal's error per GPa can be many times that."}, "notes": ["The remaining notes are on the crystal's structure and ground state.", "The ground state's band edges weren't searched for again with spin–orbit coupling, so its gap with that may be too wide. The ground state's two gaps alone don't show whether spin–orbit coupling has inverted the bands.", "Without spin–orbit coupling, a narrow gap in r²SCAN+rVV10 of a compound of Sb, Te, Hg or Tl can be too wide as well as too narrow.", "With spin–orbit coupling a gap in r²SCAN+rVV10 is usually too narrow, unless the bands are inverted, so it needn't be nearer the real one than the gap without."], "caution": "Some of these results are doubtful; see the notes after them.", "values": {"gap_slope_with_pressure_meV_per_GPa": -133, "gap_slope_with_log_volume_eV": 5.11, "least_direct_gap_slope_with_log_volume_eV": 5.11, "hydrostatic_bulk_modulus_GPa": 38.4}, "structure": {"origin_choice": 2, "cell": {"a": 8.504, "b": 12.015, "c": 25.457}, "sites": [["Lu", "16g", 0.125, 0.125, 0.0424], ["Lu", "16g", 0.125, 0.125, 0.3751], ["Te", "16e", 0.3784, 0.125, 0.125], ["Te", "32h", 0.1247, 0.3754, 0.2082]], "relaxed_in": "r²SCAN+rVV10", "starting_structure": "a calculated one from the Materials Project"}, "ground_state": {"method": "r²SCAN+rVV10", "program": "dft", "energy_above_hull_meV_per_atom": 0, "band_gap_eV": 0.78, "band_gap_with_spin_orbit_eV": 0.46, "magnetic_order": "none"}, "notes_on_the_results": {"notes": ["With 2% less and more volume (steps of 0.02 in ln V), and the shape and atoms relaxed, the pressure changes by +0.80 and −0.73 GPa, which is a bulk modulus of 38.4 GPa. Each 1% of volume changes a by 0.39%, b by 0.31% and c by 0.30%.", "The r²SCAN+rVV10 gap changes by −107 meV when squeezed and by +98 meV when stretched, so dE/d ln V is 5.11 eV and dE/dP is −132.9 meV per GPa.", "The gap stays direct, so the least direct gap has nearly the same slope.", "Spin–orbit coupling may invert the bands, and these values, which leave it out, could then be far off."]}, "run_times": {"this_property": ["r²SCAN+rVV10 relaxation in a fixed cell, 6 runs (20 atoms, 75 k-points): from 31 s (2 steps) to 1.7 min (5 steps) on 16 vCPUs (Intel Xeon), summing to 5.5 min.", "r²SCAN+rVV10 single point with band energies, 3 runs (20 atoms, 48 k-points, bands at 17 k-points): 17 to 33 s each on 16 vCPUs (Intel Xeon), summing to 76 s.", "Together these used 1.8 vCPU-hours."]}}